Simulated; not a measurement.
{"formula": "SrGeO3", "space_group": "Pm-3m", "property": "the elastic constants, and the bulk, shear and Young's moduli", "method": {"name": "small strains, starting from the crystal as relaxed in LDA", "program": "our DFT code", "run_in": "LDA", "as_run": ["Our DFT code strained the relaxed crystal, in LDA."], "in_general": "The cell is strained slightly along each independent direction, its atoms are relaxed, and the elastic constants are read from the stresses, in the ground state's own method and magnetic order. The moduli are Hill's means for a dense polycrystal at 0 K. They say how a perfect crystal gives at first, and nothing of when it yields or breaks. Our DFT code, VASP or ABINIT gives the forces and stresses, and our own scripts fit the constants to them. Outside our DFT code they also relax the atoms, and they correct VASP's stress for its cutoff."}, "notes": ["Our DFT code strained the relaxed crystal, in LDA."], "values": {"bulk_modulus_in_GPa": 199, "shear_modulus_in_GPa": 138, "Young's_modulus_in_GPa": 337}, "structure": {"cell": {"a": 3.763}, "sites": [["Sr", "1a", 0, 0, 0], ["Ge", "1b", 0.5, 0.5, 0.5], ["O", "3c", 0, 0.5, 0.5]], "relaxed_in": "LDA", "starting_structure": "a measured one from the Crystallography Open Database"}, "notes_on_the_results": {"notes": ["Elastic constants in GPa (atoms relaxed under strains of about 1%): C₁₁ = 349, C₁₂ = 124, C₄₄ = 159.", "A polycrystal, by Hill's mean: bulk modulus 199 GPa, shear modulus 138 GPa, Young's modulus 337 GPa, Poisson's ratio 0.22."]}, "run_times": {"this_calculation": ["Our DFT code, LDA relaxation in a fixed cell for the elastic constants, 2 runs (5 atoms, 11×11×11 k-mesh, 1 step): 8 s each on 4 vCPUs (AMD EPYC)."]}}